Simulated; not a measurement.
{"formula": "ScCoCu", "space_group": "Imma", "property": "orbital make-up of the electronic states", "method": {"name": "r²SCAN, with Löwdin's projections of the states", "program": "our DFT code", "known_error": "In our tests on 61 crystals, our DFT code and VASP agreed within 0.05 eV on a centre and 1 point on a share nine times in ten, but another choice of orbitals often changes a share by 10 to 60% of itself, and typically moves a centre by 0.1 eV, or by 0.3 for an early metal's d and 0.7 for a metal's p."}, "notes": ["Our DFT code projects the states on free atoms' orbitals, made orthogonal by Löwdin's method, and our own script averages over energy, so counts and shares are approximate.", "A shell's centre is the mean energy of the middle 80% of its filled states, over all its element's atoms, and its marks are the means around their 10% and 90% points. Its count includes its share of the bonds, so a formally empty shell has one too.", "Energies are from the Fermi level, and states are counted down to −12 eV, or −17 for Sc 3d. A shell may have gaps between its marks, so its centre is a mean and needn't be a level. Weight in a distant band can pull a mark far out, and the centre too.", "Densities of states are of both spins, and are converged to about 5%, except beside narrow peaks and in dips. Those at the Fermi level are averaged over about 0.1 eV, so beside a steep edge they take in its tail.", "The rest of the states lies in shells that aren't named, such as most elements' outer s, or in no orbital, as between the atoms. Most metals' empty p shells aren't projected on, so their neighbours' counts and shares take in part of that weight.", "The d shell of Sc is wide enough to take in part of the neighbours' states, so its weight in the filled states and at the Fermi level can be too high.", "The remaining notes are on the crystal's structure and ground state.", "r²SCAN puts the magnetic metals Cr, Fe and Co too low in energy beside many of their compounds, so one that has been made can seem unstable, most of all where that element is among its competing phases.", "r²SCAN can give a metal moments that are too large, or that the real one lacks, and can choose the wrong order."], "values": {"filled_shells": {"Sc 3d": {"electrons_per_atom": 1.9, "centre_eV": -2.17, "lower_mark_eV": -4.6, "upper_mark_eV": -0.4}, "Co 3d": {"electrons_per_atom": 7.9, "centre_eV": -2.2, "lower_mark_eV": -4.0, "upper_mark_eV": -0.8}, "Cu 3d": {"electrons_per_atom": 9.7, "centre_eV": -3.55, "lower_mark_eV": -4.4, "upper_mark_eV": -2.2}}, "states_at_the_fermi_level_per_eV_per_atom": 0.48, "mean_states_per_eV_per_atom_in_ranges_from_the_fermi_level": {"−1.5 to 0 eV": 0.88, "−0.3 to 0 eV": 0.5, "0 to 0.3 eV": 0.6, "0 to 1.5 eV": 1.14}, "shares_at_the_fermi_level_percent": {"Sc 3d": 41, "Co 3d": 25, "Cu 3d": 6, "the rest": 27}, "states_at_the_fermi_level_per_eV_per_atom_of_its_element": {"Sc 3d": 0.6, "Co 3d": 0.37, "Cu 3d": 0.094}}, "structure": {"cell": {"a": 4.868, "b": 4.815, "c": 7.264}, "sites": [["Sc", "4e", 0, 0.25, 0.6274], ["Co", "4a", 0, 0, 0], ["Cu", "4c", 0.25, 0.25, 0.25]], "relaxed_in": "r²SCAN", "starting_structure": "a calculated one from the Alexandria database"}, "ground_state": {"method": "r²SCAN", "program": "our DFT code", "energy_above_hull_meV_per_atom": 43, "magnetic_order": "ferromagnetic"}, "notes_on_the_results": {"notes": ["Within 1.5 eV of the Fermi level the density of states, per eV and atom and averaged over about 0.1 eV, is highest (2.25) at +1.20 eV. It stays above half of that from +0.98 to +1.48 eV. Within 1.5 eV of the Fermi level it is lowest (0.48) at −0.05 eV."]}, "run_times": {"this_property": ["Our DFT code, r²SCAN single point with density of states (6 atoms, 10×10×10 k-mesh, 18×18×18 k-mesh for the density of states, spin-polarised): 57 s on 16 vCPUs (AMD EPYC)."]}}